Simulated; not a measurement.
{"material": "VPd₂ on ZnO(000-1)", "family": "contacts to zinc oxide and gallium oxide", "design": {"semiconductor": "ZnO", "face": "(000-1)", "contact": "VPd2"}, "name": "VPd₂ on ZnO(000-1)", "semiconductor": "ZnO", "semiconductor_face": "(000-1)", "contact": "VPd2", "contact_structure": "relaxed from COD 1523676", "contact_space_group": "Immm", "spin": "none, so any magnetic order is left out", "terminating_element": null, "segregated_element": null, "method": "Periodic cells of alternating semiconductor and contact, each with two interfaces and its own orientation of the contact, which takes the strain. The learned potential PET-MAD chose each cell's endings and arrangement. Our DFT code then relaxed all but the semiconductor's middle in r²SCAN (PAW, 480 eV). A barrier joins r²SCAN's Fermi level to the bulk's HSE06 band edges through the electrostatic potential in that middle, with spin–orbit coupling in the valence edge. It is the named face's, and the interface energy is the mean of that face's and the opposite one's. The interface energy is against the bulk semiconductor and the strained contact, whose strain energy is the learned potential's, at the chemical potentials given, which are in the middle of any range that is left free, and against the pure element for any added atoms. That with no reservoir has each cell at the potentials that favour it least, of those that the two crystals allow. A relaxation has settled once its forces are under 0.12 eV/Å and the next step promises under 0.03 eV, or once they are under 0.35 eV/Å and two steps have gained under 0.03 eV.", "check_against_measurements": {"summary": "This method failed its comparison with measurements on such contacts. Against published electron barriers of 28 contacts on ZnO and β-Ga₂O₃, it was 0.57 eV off (root mean square), and 0.28 eV too low on average. The difference between two contacts was 0.75 eV off, which is worse than the 0.25 eV of predicting none, as it makes barriers vary with the metal far more than measured ones do. Compounds and interface energies are unchecked. That comparison came before the search was made to favour stoichiometric faces, and a rerun of most of its cases was still worse than predicting none. The calculated gaps of ZnO and β-Ga₂O₃ are only 2.50 and 4.19 eV, against a measured 3.35 (as quoted in Allen's thesis, University of Canterbury, 2008) and 4.88 (as quoted by Mock et al., Physical Review B 96, 245205, 2017), so hole barriers are probably too low. So these values are this method's, and aren't known to be a real contact's.", "properties": {}}, "notes": ["on this polar face the barrier is rough, as the potential's slope in the semiconductor's middle is followed in a straight line to the face", "every interface is clean and at 0 K; the search lets the outer 3 to 4 Å of each crystal mix, which for a reactive metal can take up most or all of the contact, as that may be only 11 Å thick", "the search is short and can miss the lowest arrangement, and the barriers have no image lowering or band bending", "the k-mesh is shifted to leave out the zone's centre, so states at a band's very edge aren't sampled; a negative barrier means that the Fermi level lies in the band, and its size is rough", "VASP supplied the band edges' small steps from the k-mesh to the true extrema, and the spin–orbit shift", "in choosing the cells, any more or less O than a stoichiometric face has was priced at whichever end of the semiconductor's range of chemical potentials favours it least", "the search could add or remove outer atoms, so the element that meets the contact needn't be the one that usually ends this face"], "caution": "Some of these results are doubtful; see the notes after them.", "electron_barrier_eV": -0.08, "hole_barrier_eV": 2.58, "hse06_band_gap_eV": 2.5, "interface_energy_J_per_m2": -0.37, "interface_energy_with_no_reservoir_J_per_m2": 1.31, "values_are": "means over the cells", "cells_without_a_result": 0, "barrier_standard_error_eV": 0.3, "barrier_standard_error_is": "from these cells' scatter", "chemical_potentials_against_the_elements_eV": {"Zn": -1.64, "O": -1.64, "V": -0.42, "Pd": -0.21}, "cells": [{"contact_face": "(001)", "contact_strains_percent": [3.2, 0.2], "area_angstrom2": 63.6, "formula": "O64Pd36V24Zn57", "electron_barrier_eV": -0.38, "hole_barrier_eV": 2.88, "interface_energy_J_per_m2": -0.49, "rough_electron_barrier_at_the_opposite_face_eV": -0.04, "depth_of_the_deepest_atom_whose_bonding_differs_from_the_bulks_angstrom": 5.1, "k_mesh": [6, 2, 1], "largest_force_eV_per_angstrom": 0.151, "relaxation_settled": true, "thickest_mixed_layer_angstrom": 3.0, "contact_atoms": 60, "contact_atoms_over_3.6_angstrom_from_the_semiconductors": 33, "structure_from_the_learned_potential": {"lattice_angstrom": [[4.858, 2.805, 0.0], [-8.097, 8.415, 0.0], [3.865, -0.651, 36.49]], "species": ["Pd", "Pd", "Pd", "Pd", "Pd", "Pd", "Pd", "Pd", "Pd", "Pd", "Pd", "Pd", "V", "V", "V", "V", "V", "V", "O", "Zn", "O", "O", "O", "V", "O", "O", "O", "O", "Zn", "O", "Zn", "Zn", "Zn", "O", "O", "O", "O", "Zn", "Zn", "Zn", "O", "Zn", "Zn", "Zn", "Zn", "Zn", "Zn", "Zn", "O", "O", "O", "O", "O", "O", "O", "Zn", "Zn", "Zn", "Zn", "Zn", "Zn", "Zn", "O", "O", "O", "O", "O", "O", "O", "Zn", "Zn", "Zn", "Zn", "Zn", "Zn", "Zn", "O", "O", "O", "O", "O", "O", "O", "Zn", "Zn", "Zn", "Zn", "Zn", "Zn", "Zn", "O", "O", "O", "O", "O", "O", "O", "Zn", "Zn", "Zn", "Zn", "Zn", "Zn", "Zn", "O", "O", "O", "O", "O", "O", "O", "Zn", "Zn", "Zn", "Zn", "Zn", "Zn", "Zn", "O", "O", "O", "O", "O", "O", "O", "V", "Zn", "Zn", "Zn", "Zn", "V", "O", "O", "O", "O", "O", "O", "O", "O", "V", "V", "Zn", "Zn", "V", "Zn", "Pd", "Pd", "Pd", "Pd", "Pd", "Pd", "Pd", "Pd", "Pd", "Pd", "Pd", "Pd", "V", "V", "V", "V", "V", "V", "Pd", "Pd", "Pd", "Pd", "Pd", "Pd", "Pd", "Pd", "Pd", "Pd", "Pd", "Pd", "V", "V", "V", "V", "V", "V"], "cartesian_positions_angstrom": [[2.004, 1.695, -14.506], [-4.16, 6.713, -14.433], [4.425, 3.076, -14.463], [-2.297, 3.46, -14.368], [-1.745, 8.137, -14.358], [0.166, 4.84, -14.336], [-3.926, 9.157, -13.078], [-6.353, 7.841, -13.059], [-1.986, 5.711, -12.846], [2.335, 3.914, -12.866], [-0.063, 2.494, -12.874], [0.301, 7.185, -12.82], [-4.223, 6.823, -11.901], [2.118, 1.631, -11.747], [0.254, 4.817, -11.625], [4.461, 2.814, -11.417], [-1.942, 9.02, -11.191], [-1.552, 2.4, -10.846], [-2.893, 7.555, -10.75], [-3.153, 4.763, -10.756], [-0.631, 3.9, -10.244], [1.548, 5.522, -10.466], [-5.336, 6.908, -10.257], [-4.532, 8.717, -10.451], [1.868, 1.181, -10.043], [-3.123, 9.964, -9.984], [3.801, 3.833, -9.899], [-3.236, 5.388, -8.956], [-4.799, 6.418, -8.225], [-4.824, 8.371, -7.657], [1.583, 0.96, -8.096], [3.229, 3.727, -7.988], [-1.932, 6.377, -7.744], [1.54, 2.863, -7.575], [-1.664, 2.826, -7.514], [-1.581, 8.341, -7.566], [-0.094, 5.625, -7.518], [-0.087, 3.796, -8.199], [-3.322, 3.821, -7.81], [-3.157, 9.403, -7.966], [0.022, 0.037, -7.402], [-4.837, 8.384, -5.577], [-3.245, 5.635, -5.717], [-1.582, 8.407, -5.516], [-1.635, 2.83, -5.495], [-0.028, 5.609, -5.481], [0.018, 0.015, -5.422], [1.603, 2.817, -5.543], [1.668, 0.95, -4.938], [-4.853, 6.554, -4.911], [-3.229, 9.335, -4.945], [-3.264, 3.756, -4.92], [-1.629, 6.555, -4.891], [3.222, 3.752, -4.927], [-0.003, 3.737, -4.918], [1.619, 0.935, -2.929], [-4.858, 6.545, -2.929], [-3.239, 9.35, -2.929], [-3.239, 3.74, -2.929], [-1.619, 6.545, -2.929], [3.239, 3.74, -2.929], [0.0, 3.74, -2.929], [-4.858, 8.415, -2.296], [-3.239, 5.61, -2.296], [-1.619, 8.415, -2.296], [-1.619, 2.805, -2.296], [0.0, 5.61, -2.296], [0.0, 0.0, -2.296], [1.619, 2.805, -2.296], [-4.858, 8.415, -0.316], [-3.239, 5.61, -0.316], [-1.619, 8.415, -0.316], [-1.619, 2.805, -0.316], [0.0, 5.61, -0.316], [0.0, 0.0, -0.316], [1.619, 2.805, -0.316], [1.619, 0.935, 0.316], [-4.858, 6.545, 0.316], [-3.239, 9.35, 0.316], [-3.239, 3.74, 0.316], [-1.619, 6.545, 0.316], [3.239, 3.74, 0.316], [0.0, 3.74, 0.316], [1.619, 0.935, 2.296], [-4.858, 6.545, 2.296], [-3.239, 9.35, 2.296], [-3.239, 3.74, 2.296], [-1.619, 6.545, 2.296], [3.239, 3.74, 2.296], [0.0, 3.74, 2.296], [-4.858, 8.415, 2.929], [-3.239, 5.61, 2.929], [-1.619, 8.415, 2.929], [-1.619, 2.805, 2.929], [0.0, 5.61, 2.929], [0.0, 0.0, 2.929], [1.619, 2.805, 2.929], [-4.88, 8.384, 4.89], [-3.241, 5.589, 4.899], [-1.609, 8.388, 4.887], [-1.604, 2.832, 4.892], [0.012, 5.602, 4.897], [-0.009, 0.005, 4.879], [1.601, 2.826, 4.888], [1.597, 0.958, 5.509], [-4.856, 6.514, 5.535], [-3.24, 9.351, 5.462], [-3.228, 3.716, 5.606], [-1.613, 6.516, 5.553], [3.234, 3.762, 5.555], [-0.002, 3.748, 5.634], [-3.298, 9.213, 7.388], [3.188, 3.79, 7.472], [-6.386, 9.378, 7.449], [-1.618, 6.501, 7.503], [-3.263, 3.729, 7.558], [-4.882, 6.56, 7.518], [0.024, 3.787, 7.594], [-4.878, 8.4, 8.019], [-1.666, 8.388, 8.084], [-3.25, 11.18, 8.106], [-3.241, 5.595, 8.18], [1.65, 2.813, 8.199], [-0.012, 5.632, 8.306], [-1.606, 2.798, 8.353], [-3.144, 11.08, 9.915], [-1.839, 8.474, 10.003], [-3.376, 5.53, 10.104], [1.845, 2.566, 10.144], [0.018, 5.925, 10.275], [-1.41, 2.69, 10.282], [0.201, 1.558, 10.371], [-6.6, 7.567, 10.45], [-4.467, 10.235, 10.639], [-2.956, 3.68, 10.7], [-0.252, 7.809, 10.794], [-0.337, 4.094, 10.9], [2.468, 4.164, 11.006], [-2.862, 7.134, 11.023], [2.138, 5.409, 12.388], [-0.652, 3.715, 12.661], [-4.95, 5.608, 12.687], [-4.386, 10.262, 12.718], [-2.554, 7.062, 12.747], [-6.764, 8.878, 12.833], [-0.306, 6.081, 13.747], [1.557, 2.89, 13.778], [-2.72, 4.804, 13.819], [-2.22, 9.329, 13.83], [-0.826, 1.421, 13.866], [-4.62, 7.927, 13.859], [1.856, 5.209, 15.295], [-0.572, 3.784, 15.358], [-4.369, 10.293, 15.376], [-4.894, 5.612, 15.39], [-2.457, 7.053, 15.416], [-6.787, 8.897, 15.414], [-4.636, 7.953, 16.712], [1.582, 2.867, 16.643], [-0.292, 6.088, 16.678], [-2.191, 9.388, 16.71], [-0.878, 1.435, 16.655], [-2.734, 4.695, 16.694], [-4.879, 5.614, 18.026], [-6.805, 8.958, 18.034], [-0.578, 3.756, 18.011], [-2.453, 7.015, 18.049], [-4.375, 10.342, 18.015], [1.858, 5.169, 17.982], [-4.63, 7.982, 19.39], [1.567, 2.875, 19.445], [-0.288, 6.073, 19.421], [-2.201, 9.389, 19.366], [-0.863, 1.448, 19.461], [-2.72, 4.67, 19.457], [-4.388, 10.324, 20.718], [1.872, 5.162, 20.818], [-4.892, 5.632, 20.733], [-6.783, 8.952, 20.72], [-0.587, 3.734, 20.816], [-2.482, 7.03, 20.735]]}, "structure_relaxed_in_r2scan": {"lattice_angstrom": [[4.858, 2.805, 0.0], [-8.097, 8.415, 0.0], [3.877, -0.65, 36.459]], "species": ["Pd", "Pd", "Pd", "Pd", "Pd", "Pd", "Pd", "Pd", "Pd", "Pd", "Pd", "Pd", "V", "V", "V", "V", "V", "V", "O", "Zn", "O", "O", "O", "V", "O", "O", "O", "O", "Zn", "O", "Zn", "Zn", "Zn", "O", "O", "O", "O", "Zn", "Zn", "Zn", "O", "Zn", "Zn", "Zn", "Zn", "Zn", "Zn", "Zn", "O", "O", "O", "O", "O", "O", "O", "Zn", "Zn", "Zn", "Zn", "Zn", "Zn", "Zn", "O", "O", "O", "O", "O", "O", "O", "Zn", "Zn", "Zn", "Zn", "Zn", "Zn", "Zn", "O", "O", "O", "O", "O", "O", "O", "Zn", "Zn", "Zn", "Zn", "Zn", "Zn", "Zn", "O", "O", "O", "O", "O", "O", "O", "Zn", "Zn", "Zn", "Zn", "Zn", "Zn", "Zn", "O", "O", "O", "O", "O", "O", "O", "Zn", "Zn", "Zn", "Zn", "Zn", "Zn", "Zn", "O", "O", "O", "O", "O", "O", "O", "V", "Zn", "Zn", "Zn", "Zn", "V", "O", "O", "O", "O", "O", "O", "O", "O", "V", "V", "Zn", "Zn", "V", "Zn", "Pd", "Pd", "Pd", "Pd", "Pd", "Pd", "Pd", "Pd", "Pd", "Pd", "Pd", "Pd", "V", "V", "V", "V", "V", "V", "Pd", "Pd", "Pd", "Pd", "Pd", "Pd", "Pd", "Pd", "Pd", "Pd", "Pd", "Pd", "V", "V", "V", "V", "V", "V"], "cartesian_positions_angstrom": [[2.007, 1.684, -14.476], [-4.166, 6.696, -14.387], [4.43, 3.066, -14.401], [-2.301, 3.46, -14.346], [-1.754, 8.129, -14.332], [0.156, 4.849, -14.312], [-3.928, 9.147, -13.055], [-6.332, 7.812, -13.012], [-2.03, 5.7, -12.825], [2.337, 3.91, -12.842], [-0.074, 2.51, -12.862], [0.268, 7.177, -12.825], [-4.225, 6.827, -11.867], [2.106, 1.613, -11.774], [0.299, 4.833, -11.626], [4.455, 2.79, -11.427], [-2.023, 8.979, -11.182], [-1.532, 2.444, -10.812], [-2.906, 7.503, -10.705], [-3.264, 4.705, -10.761], [-0.615, 3.922, -10.238], [1.57, 5.488, -10.392], [-5.379, 6.864, -10.244], [-4.593, 8.683, -10.443], [1.849, 1.184, -10.047], [-3.191, 9.943, -9.967], [3.82, 3.854, -9.918], [-3.243, 5.357, -8.97], [-4.798, 6.406, -8.259], [-4.831, 8.38, -7.69], [1.563, 0.975, -8.119], [3.236, 3.725, -8.014], [-1.94, 6.369, -7.771], [1.547, 2.874, -7.563], [-1.65, 2.822, -7.512], [-1.588, 8.342, -7.575], [-0.094, 5.629, -7.52], [-0.075, 3.81, -8.223], [-3.312, 3.836, -7.767], [-3.151, 9.417, -7.988], [0.021, 0.045, -7.388], [-4.835, 8.378, -5.618], [-3.256, 5.632, -5.691], [-1.588, 8.396, -5.539], [-1.628, 2.826, -5.508], [-0.038, 5.603, -5.494], [0.022, 0.011, -5.419], [1.608, 2.815, -5.551], [1.677, 0.946, -4.929], [-4.86, 6.553, -4.911], [-3.235, 9.328, -4.938], [-3.263, 3.745, -4.911], [-1.635, 6.548, -4.878], [3.226, 3.748, -4.912], [0.001, 3.729, -4.906], [1.619, 0.935, -2.929], [-4.858, 6.545, -2.929], [-3.239, 9.35, -2.929], [-3.239, 3.74, -2.929], [-1.619, 6.545, -2.929], [3.239, 3.74, -2.929], [0.0, 3.74, -2.929], [-4.858, 8.415, -2.296], [-3.239, 5.61, -2.296], [-1.619, 8.415, -2.296], [-1.619, 2.805, -2.296], [0.0, 5.61, -2.296], [0.0, 0.0, -2.296], [1.619, 2.805, -2.296], [-4.858, 8.415, -0.316], [-3.239, 5.61, -0.316], [-1.619, 8.415, -0.316], [-1.619, 2.805, -0.316], [0.0, 5.61, -0.316], [0.0, 0.0, -0.316], [1.619, 2.805, -0.316], [1.619, 0.935, 0.316], [-4.858, 6.545, 0.316], [-3.239, 9.35, 0.316], [-3.239, 3.74, 0.316], [-1.619, 6.545, 0.316], [3.239, 3.74, 0.316], [0.0, 3.74, 0.316], [1.619, 0.935, 2.296], [-4.858, 6.545, 2.296], [-3.239, 9.35, 2.296], [-3.239, 3.74, 2.296], [-1.619, 6.545, 2.296], [3.239, 3.74, 2.296], [0.0, 3.74, 2.296], [-4.858, 8.415, 2.929], [-3.239, 5.61, 2.929], [-1.619, 8.415, 2.929], [-1.619, 2.805, 2.929], [0.0, 5.61, 2.929], [0.0, 0.0, 2.929], [1.619, 2.805, 2.929], [-4.879, 8.386, 4.9], [-3.24, 5.59, 4.911], [-1.608, 8.39, 4.89], [-1.603, 2.841, 4.901], [0.015, 5.609, 4.907], [-0.007, 0.009, 4.884], [1.604, 2.835, 4.896], [1.598, 0.964, 5.501], [-4.858, 6.515, 5.528], [-3.237, 9.354, 5.454], [-3.228, 3.719, 5.607], [-1.612, 6.521, 5.546], [3.239, 3.767, 5.548], [0.001, 3.753, 5.629], [-3.29, 9.219, 7.39], [3.208, 3.817, 7.475], [-6.386, 9.394, 7.45], [-1.607, 6.513, 7.512], [-3.246, 3.726, 7.583], [-4.891, 6.559, 7.528], [0.028, 3.798, 7.609], [-4.879, 8.405, 7.993], [-1.671, 8.394, 8.102], [-3.247, 11.173, 8.088], [-3.241, 5.608, 8.152], [1.669, 2.831, 8.178], [-0.012, 5.644, 8.308], [-1.581, 2.814, 8.332], [-3.149, 11.098, 9.899], [-1.863, 8.48, 10.033], [-3.393, 5.542, 10.08], [1.849, 2.578, 10.138], [0.011, 5.943, 10.315], [-1.443, 2.708, 10.325], [0.188, 1.587, 10.297], [-6.614, 7.592, 10.446], [-4.474, 10.245, 10.61], [-2.973, 3.695, 10.654], [-0.26, 7.834, 10.792], [-0.41, 4.143, 10.93], [2.39, 4.201, 11.022], [-2.859, 7.111, 11.029], [2.171, 5.381, 12.503], [-0.664, 3.702, 12.694], [-4.936, 5.577, 12.702], [-4.386, 10.237, 12.725], [-2.524, 7.05, 12.758], [-6.742, 8.861, 12.852], [-0.321, 6.07, 13.782], [1.562, 2.869, 13.784], [-2.731, 4.803, 13.837], [-2.22, 9.313, 13.826], [-0.8, 1.391, 13.864], [-4.603, 7.901, 13.858], [1.869, 5.19, 15.262], [-0.572, 3.772, 15.338], [-4.353, 10.283, 15.364], [-4.9, 5.601, 15.372], [-2.462, 7.042, 15.413], [-6.77, 8.875, 15.416], [-4.611, 7.953, 16.725], [1.572, 2.842, 16.662], [-0.292, 6.066, 16.679], [-2.198, 9.376, 16.711], [-0.852, 1.427, 16.665], [-2.727, 4.688, 16.703], [-4.875, 5.601, 18.017], [-6.804, 8.941, 18.042], [-0.574, 3.744, 18.006], [-2.447, 6.997, 18.059], [-4.377, 10.337, 18.009], [1.863, 5.156, 17.967], [-4.63, 7.972, 19.397], [1.572, 2.859, 19.438], [-0.275, 6.058, 19.412], [-2.2, 9.376, 19.354], [-0.864, 1.446, 19.452], [-2.719, 4.655, 19.452], [-4.368, 10.321, 20.723], [1.874, 5.142, 20.803], [-4.895, 5.618, 20.709], [-6.791, 8.935, 20.727], [-0.573, 3.732, 20.784], [-2.465, 7.023, 20.736]]}}, {"contact_face": "(001)", "contact_strains_percent": [5.7, -4.2], "area_angstrom2": 72.7, "formula": "O71Pd42V28Zn64", "electron_barrier_eV": 0.21, "hole_barrier_eV": 2.28, "interface_energy_J_per_m2": -0.24, "rough_electron_barrier_at_the_opposite_face_eV": -0.49, "k_mesh": [4, 2, 1], "largest_force_eV_per_angstrom": 0.26, "relaxation_settled": true, "thickest_mixed_layer_angstrom": 1.9, "contact_atoms": 70, "contact_atoms_over_3.6_angstrom_from_the_semiconductors": 40, "structure_from_the_learned_potential": {"lattice_angstrom": [[-3.239, 5.61, 0.0], [-8.097, -8.415, 0.0], [3.538, 0.605, 36.061]], "species": ["Pd", "Pd", "Pd", "Pd", "Pd", "Pd", "Pd", "Pd", "Pd", "Pd", "Pd", "Pd", "Pd", "Pd", "V", "V", "V", "V", "V", "V", "V", "O", "O", "O", "O", "O", "O", "O", "V", "Zn", "O", "Zn", "O", "Zn", "Zn", "Zn", "O", "O", "Zn", "O", "O", "Zn", "O", "O", "Zn", "Zn", "Zn", "Zn", "Zn", "Zn", "Zn", "Zn", "Zn", "O", "O", "O", "O", "O", "O", "O", "O", "Zn", "Zn", "Zn", "Zn", "Zn", "Zn", "Zn", "Zn", "O", "O", "O", "O", "O", "O", "O", "O", "Zn", "Zn", "Zn", "Zn", "Zn", "Zn", "Zn", "Zn", "O", "O", "O", "O", "O", "O", "O", "O", "Zn", "Zn", "Zn", "Zn", "Zn", "Zn", "Zn", "Zn", "O", "O", "O", "O", "O", "O", "O", "O", "Zn", "Zn", "Zn", "Zn", "Zn", "Zn", "Zn", "Zn", "O", "O", "O", "O", "O", "O", "O", "O", "Zn", "Zn", "Zn", "Zn", "Zn", "Zn", "Zn", "Zn", "O", "O", "O", "O", "O", "O", "O", "O", "Zn", "Zn", "Zn", "Zn", "Zn", "Zn", "O", "O", "V", "O", "O", "O", "O", "O", "O", "V", "V", "V", "Zn", "V", "V", "Zn", "Pd", "Pd", "Pd", "Pd", "Pd", "Pd", "Pd", "Pd", "Pd", "Pd", "Pd", "Pd", "Pd", "Pd", "V", "V", "V", "V", "V", "V", "V", "Pd", "Pd", "Pd", "Pd", "Pd", "Pd", "Pd", "Pd", "Pd", "Pd", "Pd", "Pd", "Pd", "Pd", "V", "V", "V", "V", "V", "V", "V"], "cartesian_positions_angstrom": [[-10.013, -5.559, -14.002], [-7.497, -6.765, -14.03], [-8.179, -2.383, -14.006], [-4.501, 4.079, -13.995], [-3.795, -0.341, -13.983], [-5.625, -3.591, -13.994], [-6.319, 0.837, -13.993], [-1.622, 0.676, -12.42], [-7.782, -4.574, -12.497], [-10.4, -3.345, -12.585], [-5.986, -1.377, -12.478], [-8.523, -0.218, -12.474], [-4.104, 1.896, -12.475], [-3.456, -2.572, -12.504], [-8.272, -2.485, -11.165], [-5.673, -3.569, -11.255], [-3.804, -0.366, -11.265], [-6.353, 0.838, -11.273], [-4.471, 4.08, -11.17], [-9.912, -5.418, -11.13], [-7.523, -6.777, -11.227], [-4.413, -4.235, -10.051], [-6.883, -2.904, -9.97], [-5.025, 0.356, -10.051], [-2.636, -1.143, -10.01], [-9.471, -1.7, -9.884], [-3.257, 3.346, -9.863], [-8.707, -6.124, -9.845], [-10.582, -3.29, -9.956], [-6.531, -1.946, -8.193], [-8.131, -2.87, -7.472], [-1.569, 1.021, -8.31], [-11.259, -2.877, -8.029], [-4.906, 0.856, -8.126], [-8.18, -4.686, -8.301], [-3.311, 3.54, -7.824], [-6.548, -0.086, -7.552], [-4.994, 2.714, -7.487], [-4.827, -4.588, -8.135], [-1.599, 2.778, -7.411], [-4.825, -2.696, -7.568], [-3.215, -1.771, -8.186], [-3.163, 0.12, -7.561], [-6.5, -5.441, -7.54], [-9.612, -1.707, -7.862], [-8.074, -2.822, -5.494], [-6.494, -0.02, -5.545], [-4.93, 2.764, -5.479], [-6.469, -5.527, -5.52], [-4.851, -2.766, -5.559], [-3.235, 0.02, -5.568], [-9.684, -5.633, -5.459], [0.015, -0.013, -5.402], [-9.721, -1.834, -4.988], [-4.84, -4.637, -4.942], [-3.25, -1.831, -4.926], [-8.098, -4.672, -4.891], [-6.477, -1.874, -4.922], [-4.864, 0.904, -4.932], [-3.26, 3.722, -4.974], [-1.599, 0.906, -4.931], [-9.716, -1.87, -2.929], [-4.858, -4.675, -2.929], [-3.239, -1.87, -2.929], [-8.097, -4.675, -2.929], [-6.478, -1.87, -2.929], [-4.858, 0.935, -2.929], [-3.239, 3.74, -2.929], [-1.619, 0.935, -2.929], [-8.097, -2.805, -2.296], [-6.478, 0.0, -2.296], [-4.858, 2.805, -2.296], [-6.478, -5.61, -2.296], [-4.858, -2.805, -2.296], [-3.239, 0.0, -2.296], [-9.716, -5.61, -2.296], [0.0, 0.0, -2.296], [-8.097, -2.805, -0.316], [-6.478, 0.0, -0.316], [-4.858, 2.805, -0.316], [-6.478, -5.61, -0.316], [-4.858, -2.805, -0.316], [-3.239, 0.0, -0.316], [-9.716, -5.61, -0.316], [0.0, 0.0, -0.316], [-9.716, -1.87, 0.316], [-4.858, -4.675, 0.316], [-3.239, -1.87, 0.316], [-8.097, -4.675, 0.316], [-6.478, -1.87, 0.316], [-4.858, 0.935, 0.316], [-3.239, 3.74, 0.316], [-1.619, 0.935, 0.316], [-9.716, -1.87, 2.296], [-4.858, -4.675, 2.296], [-3.239, -1.87, 2.296], [-8.097, -4.675, 2.296], [-6.478, -1.87, 2.296], [-4.858, 0.935, 2.296], [-3.239, 3.74, 2.296], [-1.619, 0.935, 2.296], [-8.097, -2.805, 2.929], [-6.478, 0.0, 2.929], [-4.858, 2.805, 2.929], [-6.478, -5.61, 2.929], [-4.858, -2.805, 2.929], [-3.239, 0.0, 2.929], [-9.716, -5.61, 2.929], [0.0, 0.0, 2.929], [-8.114, -2.803, 4.887], [-6.472, -0.007, 4.893], [-4.862, 2.776, 4.888], [-6.488, -5.623, 4.9], [-4.862, -2.814, 4.9], [-3.238, -0.004, 4.898], [-9.712, -5.596, 4.905], [0.015, 0.01, 4.895], [-9.706, -1.87, 5.618], [-4.865, -4.692, 5.536], [-3.235, -1.886, 5.506], [-8.086, -4.657, 5.581], [-6.497, -1.883, 5.55], [-4.866, 0.92, 5.55], [-3.252, 3.746, 5.523], [-1.605, 0.943, 5.5], [-4.839, -4.706, 7.481], [-3.325, 3.747, 7.467], [-1.668, 0.895, 7.46], [-3.183, -1.826, 7.468], [-6.522, -1.897, 7.491], [-8.073, -4.644, 7.535], [-4.801, 0.858, 7.532], [-9.711, -1.867, 7.584], [-1.641, 2.824, 8.008], [-4.852, -2.804, 8.025], [-3.207, -0.028, 8.103], [-8.11, -8.411, 8.167], [-6.466, -5.588, 8.227], [-6.487, -0.044, 8.17], [-4.882, 2.741, 8.196], [-8.081, -2.786, 8.411], [-4.69, -2.663, 9.889], [-1.863, 2.767, 9.876], [-0.18, -0.022, 10.093], [-6.408, -5.488, 10.175], [-6.493, -0.149, 10.096], [-4.893, 2.613, 10.136], [-6.48, -2.107, 10.585], [-8.206, -4.734, 10.625], [-8.189, -2.961, 10.427], [-3.359, 3.728, 10.637], [-9.692, -1.888, 10.622], [-4.742, -4.585, 10.668], [-4.872, 0.692, 10.838], [-1.17, 1.355, 10.988], [-3.255, -2.428, 11.144], [-8.602, -6.055, 12.366], [-4.09, -3.859, 12.345], [-6.963, -2.588, 12.385], [-2.645, -0.881, 12.53], [-9.344, -1.66, 12.48], [-5.115, 0.577, 12.573], [-3.122, 3.621, 12.606], [-9.006, -3.82, 13.604], [-6.46, -4.896, 13.525], [-7.23, -0.484, 13.622], [-2.784, 1.389, 13.698], [-0.254, 0.237, 13.701], [-4.754, -1.739, 13.715], [-5.265, 2.664, 13.83], [-8.669, -5.952, 15.212], [-9.405, -1.548, 15.2], [-4.27, -3.926, 15.221], [-6.892, -2.77, 15.218], [-3.102, 3.654, 15.292], [-2.454, -0.762, 15.305], [-4.981, 0.431, 15.31], [-2.768, 1.452, 16.61], [-5.306, 2.639, 16.627], [-7.225, -0.554, 16.561], [-9.02, -3.754, 16.561], [-4.69, -1.77, 16.59], [-6.446, -4.964, 16.536], [-8.378, -8.15, 16.581], [-8.676, -5.938, 17.902], [-3.128, 3.674, 17.936], [-4.99, 0.436, 17.954], [-6.848, -2.769, 17.892], [-2.457, -0.76, 17.948], [-4.284, -3.966, 17.903], [-9.401, -1.559, 17.891], [-2.777, 1.463, 19.39], [-5.325, 2.648, 19.393], [-7.2, -0.569, 19.366], [-9.032, -3.743, 19.389], [-4.655, -1.78, 19.385], [-6.484, -4.96, 19.378], [-8.348, -8.147, 19.394], [-4.976, 0.427, 20.702], [-4.274, -3.972, 20.689], [-9.41, -1.548, 20.711], [-3.138, 3.661, 20.707], [-6.851, -2.764, 20.707], [-8.688, -5.942, 20.717], [-2.459, -0.762, 20.704]]}, "structure_relaxed_in_r2scan": {"lattice_angstrom": [[-3.239, 5.61, 0.0], [-8.097, -8.415, 0.0], [3.585, 0.905, 35.963]], "species": ["Pd", "Pd", "Pd", "Pd", "Pd", "Pd", "Pd", "Pd", "Pd", "Pd", "Pd", "Pd", "Pd", "Pd", "V", "V", "V", "V", "V", "V", "V", "O", "O", "O", "O", "O", "O", "O", "V", "Zn", "O", "Zn", "O", "Zn", "Zn", "Zn", "O", "O", "Zn", "O", "O", "Zn", "O", "O", "Zn", "Zn", "Zn", "Zn", "Zn", "Zn", "Zn", "Zn", "Zn", "O", "O", "O", "O", "O", "O", "O", "O", "Zn", "Zn", "Zn", "Zn", "Zn", "Zn", "Zn", "Zn", "O", "O", "O", "O", "O", "O", "O", "O", "Zn", "Zn", "Zn", "Zn", "Zn", "Zn", "Zn", "Zn", "O", "O", "O", "O", "O", "O", "O", "O", "Zn", "Zn", "Zn", "Zn", "Zn", "Zn", "Zn", "Zn", "O", "O", "O", "O", "O", "O", "O", "O", "Zn", "Zn", "Zn", "Zn", "Zn", "Zn", "Zn", "Zn", "O", "O", "O", "O", "O", "O", "O", "O", "Zn", "Zn", "Zn", "Zn", "Zn", "Zn", "Zn", "Zn", "O", "O", "O", "O", "O", "O", "O", "O", "Zn", "Zn", "Zn", "Zn", "Zn", "Zn", "O", "O", "V", "O", "O", "O", "O", "O", "O", "V", "V", "V", "Zn", "V", "V", "Zn", "Pd", "Pd", "Pd", "Pd", "Pd", "Pd", "Pd", "Pd", "Pd", "Pd", "Pd", "Pd", "Pd", "Pd", "V", "V", "V", "V", "V", "V", "V", "Pd", "Pd", "Pd", "Pd", "Pd", "Pd", "Pd", "Pd", "Pd", "Pd", "Pd", "Pd", "Pd", "Pd", "V", "V", "V", "V", "V", "V", "V"], "cartesian_positions_angstrom": [[-9.827, -5.708, -13.914], [-7.408, -6.982, -13.982], [-8.299, -2.735, -13.893], [-4.63, 3.72, -13.982], [-3.846, -0.589, -13.984], [-5.633, -3.786, -13.897], [-6.214, 0.744, -13.953], [-1.664, 0.404, -12.504], [-7.67, -4.83, -12.361], [-10.661, -3.645, -12.543], [-5.965, -1.507, -12.47], [-8.429, -0.435, -12.449], [-4.002, 1.661, -12.43], [-3.506, -2.763, -12.423], [-8.554, -2.998, -10.87], [-5.743, -3.614, -11.183], [-3.779, -0.562, -11.246], [-6.323, 0.715, -11.216], [-4.544, 3.709, -11.197], [-9.814, -5.632, -11.042], [-7.438, -7.073, -11.308], [-4.522, -4.501, -10.123], [-6.833, -2.886, -9.926], [-5.034, 0.146, -10.032], [-2.57, -1.221, -9.99], [-9.478, -1.601, -9.804], [-3.218, 3.332, -9.883], [-8.941, -6.91, -10.031], [-10.448, -3.318, -9.841], [-6.516, -1.918, -8.183], [-8.131, -2.692, -7.382], [-1.53, 0.942, -8.22], [-11.225, -2.903, -7.684], [-4.885, 0.827, -8.146], [-8.312, -4.444, -8.404], [-3.247, 3.494, -7.836], [-6.55, -0.045, -7.546], [-4.944, 2.686, -7.488], [-4.875, -4.604, -8.152], [-1.528, 2.745, -7.429], [-4.8, -2.705, -7.582], [-3.176, -1.8, -8.181], [-3.165, 0.079, -7.533], [-6.61, -5.302, -7.545], [-9.638, -1.578, -7.837], [-8.102, -2.76, -5.455], [-6.501, -0.004, -5.556], [-4.899, 2.774, -5.484], [-6.515, -5.481, -5.551], [-4.849, -2.765, -5.581], [-3.219, 0.022, -5.547], [-9.67, -5.63, -5.478], [0.026, -0.007, -5.582], [-9.758, -1.781, -4.944], [-4.853, -4.633, -4.929], [-3.24, -1.844, -4.914], [-8.122, -4.62, -4.864], [-6.452, -1.852, -4.897], [-4.862, 0.908, -4.914], [-3.243, 3.735, -4.95], [-1.58, 0.904, -4.913], [-9.716, -1.87, -2.929], [-4.858, -4.675, -2.929], [-3.239, -1.87, -2.929], [-8.097, -4.675, -2.929], [-6.478, -1.87, -2.929], [-4.858, 0.935, -2.929], [-3.239, 3.74, -2.929], [-1.619, 0.935, -2.929], [-8.097, -2.805, -2.296], [-6.478, 0.0, -2.296], [-4.858, 2.805, -2.296], [-6.478, -5.61, -2.296], [-4.858, -2.805, -2.296], [-3.239, 0.0, -2.296], [-9.716, -5.61, -2.296], [0.0, 0.0, -2.296], [-8.097, -2.805, -0.316], [-6.478, 0.0, -0.316], [-4.858, 2.805, -0.316], [-6.478, -5.61, -0.316], [-4.858, -2.805, -0.316], [-3.239, 0.0, -0.316], [-9.716, -5.61, -0.316], [0.0, 0.0, -0.316], [-9.716, -1.87, 0.316], [-4.858, -4.675, 0.316], [-3.239, -1.87, 0.316], [-8.097, -4.675, 0.316], [-6.478, -1.87, 0.316], [-4.858, 0.935, 0.316], [-3.239, 3.74, 0.316], [-1.619, 0.935, 0.316], [-9.716, -1.87, 2.296], [-4.858, -4.675, 2.296], [-3.239, -1.87, 2.296], [-8.097, -4.675, 2.296], [-6.478, -1.87, 2.296], [-4.858, 0.935, 2.296], [-3.239, 3.74, 2.296], [-1.619, 0.935, 2.296], [-8.097, -2.805, 2.929], [-6.478, 0.0, 2.929], [-4.858, 2.805, 2.929], [-6.478, -5.61, 2.929], [-4.858, -2.805, 2.929], [-3.239, 0.0, 2.929], [-9.716, -5.61, 2.929], [0.0, 0.0, 2.929], [-8.114, -2.817, 4.901], [-6.474, -0.02, 4.905], [-4.862, 2.774, 4.897], [-6.492, -5.633, 4.919], [-4.873, -2.811, 4.912], [-3.243, -0.01, 4.91], [-9.717, -5.601, 4.92], [0.016, 0.0, 4.905], [-9.708, -1.884, 5.598], [-4.863, -4.693, 5.509], [-3.237, -1.894, 5.487], [-8.091, -4.67, 5.568], [-6.504, -1.888, 5.55], [-4.87, 0.916, 5.534], [-3.257, 3.74, 5.525], [-1.608, 0.933, 5.476], [-4.826, -4.691, 7.466], [-3.32, 3.746, 7.49], [-1.658, 0.881, 7.45], [-3.195, -1.841, 7.465], [-6.578, -1.933, 7.522], [-8.086, -4.649, 7.555], [-4.808, 0.855, 7.534], [-9.68, -1.905, 7.595], [-1.656, 2.792, 7.991], [-4.862, -2.794, 8.011], [-3.21, -0.035, 8.06], [-8.113, -8.408, 8.159], [-6.445, -5.604, 8.147], [-6.486, -0.051, 8.146], [-4.888, 2.738, 8.173], [-8.112, -2.842, 8.383], [-4.719, -2.617, 9.888], [-1.829, 2.724, 9.875], [-0.129, 0.038, 10.105], [-6.347, -5.467, 10.09], [-6.486, -0.112, 10.079], [-4.892, 2.672, 10.132], [-6.522, -2.073, 10.592], [-8.156, -4.821, 10.559], [-8.198, -2.979, 10.627], [-3.313, 3.757, 10.588], [-9.652, -1.809, 10.645], [-4.726, -4.523, 10.631], [-4.873, 0.745, 10.826], [-1.176, 1.341, 11.054], [-3.251, -2.341, 11.089], [-8.457, -5.929, 12.285], [-4.085, -3.819, 12.346], [-6.921, -2.495, 12.434], [-2.739, -0.856, 12.491], [-9.414, -1.47, 12.546], [-5.145, 0.625, 12.562], [-3.086, 3.698, 12.557], [-9.014, -3.722, 13.485], [-6.37, -4.77, 13.533], [-7.222, -0.415, 13.686], [-2.728, 1.448, 13.651], [-0.278, 0.287, 13.692], [-4.807, -1.691, 13.712], [-5.165, 2.745, 13.746], [-8.556, -5.803, 15.11], [-9.41, -1.494, 15.148], [-4.154, -3.77, 15.184], [-6.952, -2.766, 15.198], [-3.043, 3.694, 15.211], [-2.499, -0.761, 15.248], [-4.935, 0.53, 15.267], [-2.53, 1.49, 16.533], [-5.231, 2.713, 16.588], [-7.158, -0.471, 16.549], [-9.092, -3.666, 16.524], [-4.871, -1.671, 16.593], [-6.205, -4.902, 16.502], [-8.463, -8.065, 16.504], [-8.524, -5.808, 17.806], [-3.142, 3.713, 17.847], [-4.876, 0.534, 17.936], [-6.916, -2.769, 17.856], [-2.49, -0.739, 17.902], [-4.151, -3.83, 17.852], [-9.364, -1.488, 17.862], [-2.642, 1.577, 19.332], [-5.278, 2.717, 19.396], [-7.126, -0.487, 19.302], [-9.09, -3.731, 19.333], [-4.712, -1.752, 19.389], [-6.325, -4.835, 19.366], [-8.346, -8.091, 19.294], [-4.755, 0.474, 20.745], [-4.118, -3.905, 20.671], [-9.386, -1.47, 20.688], [-3.183, 3.741, 20.613], [-7.013, -2.701, 20.659], [-8.394, -5.888, 20.627], [-2.573, -0.657, 20.697]]}}], "notes_on_the_results": {"notes": ["in cells 1 and 2 one or more of the contact's atoms have at least four O neighbours, as in their oxide, which the mixed layer's thickness can miss; the barrier is that of this reacted interface", "in cells 1 and 2 the two interfaces together hold much more O than the semiconductor's formula gives, as the search could add and remove atoms; a real contact with less O to draw on could have another barrier", "at electron barriers under 0.37 eV the Fermi level is inside r²SCAN's own conduction band, whose electrons may hold the barrier up", "in all of its cells the two crystals have mixed, so the interface isn't abrupt: the barrier there is that of the mixed layer found, and not of the contact's own crystal and face, and the interface energy includes the heat of that reaction, as far as this thin cell and short search let it go", "the search could add or remove atoms at the chemical potentials given, as if from a reservoir, and the interface energy includes what that gained; had the two crystals been their only source, with pure elements left over, the same cells would give 1.31 J/m², or less if those elements reacted in turn"]}, "run_times": ["structure search with the learned potential PET-MAD, 5 runs (132 to 205 atoms): 724 to 1,057 s each on 16 vCPUs (AMD EPYC).", "r²SCAN relaxation in our DFT code, 2 runs (181 to 205 atoms): 972 to 1,306 s each on 16 vCPUs (AMD EPYC, Intel Xeon).", "r²SCAN single point in our DFT code (181 atoms): 837 s on 16 vCPUs (AMD EPYC).", "r²SCAN single point in our DFT code (205 atoms): 263 s on 16 vCPUs (AMD EPYC)."]}